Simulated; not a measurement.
{"formula": "CaAl2As2O7", "space_group": "R32", "property": "refractive index and optical absorption", "method": {"name": "r²SCAN by independent particles, moved to HSE06's gap, without excitons, local fields, phonons or spin–orbit coupling", "program": "dft", "known_error": "In our tests on 54 crystals with direct gaps over 1.2 eV, it missed the refractive index measured below the gap by 3% on average, while Abbe numbers were about a quarter too high, and absorption near the edge was often only half the measured."}, "notes": ["Coordinates of k are in the reciprocal axes of the conventional cell.", "The remaining notes are on the crystal's structure and ground state.", "The gap in r²SCAN is typically 20 to 30% too narrow, by our tests."], "structure": {"cell": {"a": 5.112, "c": 22.973}, "sites": [["Ca", "3a", 0, 0, 0], ["Al", "6c", 0, 0, 0.4262], ["As", "6c", 0, 0, 0.2293], ["O", "3b", 0, 0, 0.5], ["O", "18f", 0.0134, 0.3859, 0.9352]], "relaxed_in": "r²SCAN", "starting_structure": "a calculated one from the Open Quantum Materials Database"}, "values": {"refractive_index_at_long_wavelengths": 1.74, "electronic_permittivity": 3.04, "refractive_index_at_589_nm": 1.77, "refractive_index_at_589_nm_by_polarisation": {"across c": 1.81, "along c": 1.71}, "birefringence_at_long_wavelengths": 0.09, "birefringence_at_589_nm": 0.099, "abbe_number": 38, "onset_of_direct_absorption_at_1_per_μm_eV": 5.66, "onset_above_band_gap_eV": 0.12, "onset_of_direct_absorption_at_10_per_μm_eV": 5.67, "direct_absorption_at_589_nm_per_μm": 0, "efficiency_of_an_ideal_solar_cell_0.5_μm_thick_by_direct_absorption_percent": 0.0}, "ground_state": {"method": "r²SCAN", "program": "dft", "energy_above_hull_meV_per_atom": 18, "magnetic_order": "none"}, "notes_on_the_results": {"notes": ["Every transition is moved up by 0.89 eV, which makes the least direct gap 5.66 eV, as in HSE06. The band gap in HSE06 is 5.54 eV, and without phonons nothing is absorbed between the two.", "The transition across r²SCAN's least direct gap, at a point near k = (0.3, 0.38, 0.4), is weak: its Kane energy 2|p|²/m is 0.95 eV, as a mean over polarisations (1.4 across c and 0.01 along c). The first transition at that point whose mean Kane energy is 1 eV or more lies 0.05 eV higher. But absorption is strong just above that gap, so the transition across the least direct gap doesn't describe the edge.", "The polarisations' onsets lie close together: their spread, from where one reaches 1 per μm to where all do, is 0.02 eV.", "Up to 13 eV, the mean ε₂, smoothed, has peaks of 3.1 at 6.8 eV, 3.0 at 9.7 eV and 3.6 at 11.3 eV.", "The onsets share the error of HSE06's gap. In our tests on crystals other than halides to which it gave 4 to 6 eV, HSE06 missed 14 measured band gaps by 0.4 eV on average, nearly always too narrow, and 28 edges of absorption by as much, either way."]}, "run_times": {"this_property": ["HSE06 single point with band energies (12 atoms, 32 k-points, bands at 2 k-points): 16 s on 16 vCPUs (AMD EPYC).", "r²SCAN single point with independent-particle optics, 2 runs (12 atoms, 108 k-points): 11 s (1 k-point for the optics, 29 empty bands) and 6.1 min (43 empty bands) on 4 vCPUs (AMD EPYC).", "Together these used 29 vCPU-minutes."]}}